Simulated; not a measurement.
{"formula": "ThGeO4", "space_group": "I4_1/amd", "property": "lattice thermal conductivity", "of": {"temperature_K": 300}, "method": {"name": "the phonons' Boltzmann equation with three-phonon, four-phonon and isotope scattering, and wave-like tunnelling between branches, on forces from r²SCAN", "program": "The DFT code, phono3py 4.13 and FourPhonon 1.3, with our own scripts for the force constants", "known_error": "In our test of r²SCAN near 300 K on 44 crystals that are bonded in three dimensions, it lay typically 13% above single crystals' measured values and 50% above polycrystals', and one in ten was off by a factor of 2."}, "notes": ["The conductivity is a mean over directions, for the perfect lattice as it is at 0 K, whether or not that survives to this temperature.", "The force constants were fitted to the forces in 76 randomly displaced supercells, with Born charges found by perturbation theory with r²SCAN.", "The strongest bonds set the cubic forces' share, which says little of a loosely held atom.", "The carriers' medians are weighted by the heat that each mode carries, and that of the free path needn't be the product of the other two. These medians follow whichever modes still carry the heat, so more scattering can raise them.", "Branches are counted from the lowest at each wavevector.", "The phonons' mesh has 686 wavevectors, and a listed mode's share of the heat is that of all its equivalent wavevectors together. The modes nearest Γ also stand for the longer waves that the mesh misses, so their shares, and those of the lowest frequencies, depend on the mesh.", "Tunnelling between branches is in the conductivity, and is left out of the shares of the heat and of the medians.", "The crystal is taken as perfectly ordered, and any mixing of its elements on one kind of site, as in a solid solution, would usually lower the conductivity, and greatly if their masses differ widely.", "Wavevectors q are in the reciprocal axes of the conventional cell.", "The vibrations are calculated without spin–orbit coupling, which can shift them with such heavy atoms.", "The remaining notes are on the crystal's structure and ground state.", "The gap in r²SCAN is typically 20 to 30% too narrow, by our tests."], "values": {"conductivity_W_per_m_K": 11, "conductivity_by_axis_W_per_m_K": {"a": 11, "b": 11, "c": 12}, "isotopically_pure_conductivity_W_per_m_K": 11, "conductivity_in_100_nm_grains_W_per_m_K": 6.6, "conductivity_by_axis_within_one_100_nm_grain_W_per_m_K": {"a": 6.5, "b": 6.5, "c": 6.9}, "frequency_below_which_heat_is_carried_in_100_nm_grains_cm-1": {"50%": 75, "90%": 252}, "percent_of_heat_by_the_lowest_three_branches_in_100_nm_grains": 66, "lattice_thermal_diffusivity_mm2_per_s": 5.1, "isochoric_heat_capacity_MJ_per_m3_K": 2.21, "heat_carriers": {"median_free_path_nm": 56, "median_speed_km_per_s": 2.8, "median_lifetime_ps": 18, "percent_of_heat_capacity_that_carries_half_the_heat": 1.3}, "frequency_below_which_heat_is_carried_cm-1": {"50%": 58, "90%": 156}, "percent_of_heat_by_frequency_cm-1": {"0 to 50": 37, "50 to 100": 41, "100 to 150": 12, "150 to 200": 3, "200 to 250": 1, "250 to 300": 1, "over 300": 5}, "percent_of_heat_by_branch": {"1": 34, "2": 27, "3": 18, "4": 3, "5": 3, "6": 2, "7 to 36": 13}, "modes_that_carry_the_most_heat": [{"branch": 2, "at": "q = (1/7, 0, 0)", "equivalent_wavevectors": 4, "frequency_cm-1": 18, "speed_km_per_s": 2.8, "lifetime_ps": 200, "percent_of_heat": 3.5}, {"branch": 1, "at": "q = (1/7, 0, 1/7)", "equivalent_wavevectors": 8, "frequency_cm-1": 23, "speed_km_per_s": 2.5, "lifetime_ps": 120, "percent_of_heat": 3.2}, {"branch": 1, "at": "q = (1/7, 0, 0)", "equivalent_wavevectors": 4, "frequency_cm-1": 10, "speed_km_per_s": 1.5, "lifetime_ps": 620, "percent_of_heat": 3.2}, {"branch": 3, "at": "q = (1/7, 0, 1/7)", "equivalent_wavevectors": 8, "frequency_cm-1": 60, "speed_km_per_s": 5.9, "lifetime_ps": 22, "percent_of_heat": 3.2}, {"branch": 3, "at": "q = (0, 0, 1/7)", "equivalent_wavevectors": 2, "frequency_cm-1": 51, "speed_km_per_s": 6.8, "lifetime_ps": 47, "percent_of_heat": 2.8}, {"branch": 2, "at": "q = (1/7, 0, 1/7)", "equivalent_wavevectors": 8, "frequency_cm-1": 36, "speed_km_per_s": 3.6, "lifetime_ps": 50, "percent_of_heat": 2.7}, {"branch": 3, "at": "q = (1/7, 0, 0)", "equivalent_wavevectors": 4, "frequency_cm-1": 41, "speed_km_per_s": 6.1, "lifetime_ps": 29, "percent_of_heat": 2.4}, {"branch": 3, "at": "q = (1/7, 1/7, 1/7)", "equivalent_wavevectors": 8, "frequency_cm-1": 66, "speed_km_per_s": 5.4, "lifetime_ps": 20, "percent_of_heat": 2.1}], "heat_capacity_weighted_anharmonic_linewidth_percent_of_frequency": 1.3, "cubic_forces_at_classical_thermal_displacements_percent_of_harmonic": 14, "four_phonon_percent_of_heat_carrying_phonons_scattering": 4, "tunnelling_percent_of_conductivity": 3}, "structure": {"origin_choice": 2, "cell": {"a": 7.258, "c": 6.556}, "sites": [["Th", "4a", 0, 0.75, 0.125], ["Ge", "4b", 0, 0.25, 0.375], ["O", "16h", 0, 0.0682, 0.1981]], "relaxed_in": "r²SCAN", "starting_structure": "a measured one from the Crystallography Open Database"}, "ground_state": {"method": "r²SCAN", "program": "dft", "energy_above_hull_meV_per_atom": 0, "magnetic_order": "none"}, "notes_on_the_results": {"notes": ["The conductivity would be 5% higher without four-phonon scattering, and 1% higher in the relaxation-time approximation.", "Our own correction for the longest sound waves, which phono3py's mesh samples poorly, gives 12% of the conductivity.", "The grains' walls are taken to scatter every phonon. The conductivity in grains includes 0.29 W/(m K) of tunnelling, which was calculated again with the walls' scattering added to the modes' widths. The values by axis within one grain include tunnelling.", "By the fitted force constants, the lowest optical mode at Γ is 107 cm⁻¹, moving the atoms mostly perpendicular to c, with 100% of its kinetic energy on O; and the lowest mode of the waves that double the cell, at the zone-boundary point q = (0, 0, 1), is 43 cm⁻¹, moving the atoms mostly perpendicular to c, with 73% of its kinetic energy on Th, 17% on Ge and 11% on O. A mode can be low because its atoms are heavy, so these shares needn't show which atom is held most loosely.", "A separate calculation of its harmonic spectrum, by frozen waves, found no imaginary mode at its own wavevectors."]}, "run_times": {"this_property": ["Drawing of randomly displaced supercells: 1 s on 4 vCPUs (Intel Xeon).", "r²SCAN single point, 74 runs: from 7 s (36 atoms, 2×2×2 k-mesh) to 63 s (48 atoms, 2×2×2 k-mesh) on 4 vCPUs, summing to 29 min.", "r²SCAN single point, 6 runs (60 atoms, 2×2×2 k-mesh): 8 to 15 s each on 16 vCPUs (AMD EPYC), summing to 67 s.", "r²SCAN DFPT permittivity and Born charges with their ground state (12 atoms, 4×4×4 k-mesh, further k-points of its own for the field's response): 8 s on 16 vCPUs (AMD EPYC).", "phono3py and FourPhonon, phonon Boltzmann transport with three-phonon scattering and randomly sampled four-phonon processes, after a fit of force constants to given forces (12 atoms, 686 three-phonon q-points): 3.4 min on 16 vCPUs (AMD EPYC).", "Together these used 3.1 vCPU-hours."]}}